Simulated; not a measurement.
{"material": "Hf0.5Zr0.5O2 with Sm on 18.8% of the cation sites and compensating vacancies on 4.69% of the O sites, stress-free", "series": ["Hf0.5Zr0.5O2 with 6 X on cation sites and 3 anion vacancies, in a cell of 32 formula units, stress-free: the element X changes", "Hf0.5Zr0.5O2 with 2n Sm on cation sites and n anion vacancies, in a cell of 32 formula units, stress-free: the number n changes", "Fluorite oxides with 6 Sm on cation sites and 3 anion vacancies, in a cell of 32 formula units, stress-free: the host changes"], "method": "Plane-wave PAW DFT in our DFT code, with static nuclei, in a neutral periodic cell of 32 formula units, Hf13Zr13Sm6O61. Structures were searched with the learned potential PET-MAD, which also proposed the steps, and relaxed on r²SCAN+rVV10's forces at the k-point (¼, ¼, ¼). Values in r²SCAN, PBEsol and LDA are each relaxed again in that functional, on its own lattice, and HSE06's are single points on the r²SCAN+rVV10 structures. Energies, gaps and charges are taken on four k-points that include Γ, after a search for lower electronic states, which also tries spin in the main method, and in the others if the gap is narrow. A gap is between the last filled and the first empty level there, a defect's included. The smooth cutoff is centred at 570 eV, or 510 eV in HSE06. The cell's edges are free and its angles held. The polar phase's long axis is a, its polar and spacer layers alternate along b, and its polar axis is c. Space groups are those of the pure oxides. The starting state was tested for a plateau by relaxing its atoms further, towards 0.001 eV/Å, and then its cell if they moved, and any fall of over 0.5 meV per formula unit was kept. The reversed states and any minimum on a route weren't tested so. The cations are in one fixed quasi-random arrangement. The 4f shell of Sm is held in the core. Coordinations are Hoppe's effective ones, with their weighted bond lengths. The dopants' and vacancies' sites aren't searched again in the reversed state, so it can differ in energy. Uniform reversal is a climbing elastic band on which the rows of anions along c are held in step, as is the ions' net shift along a and b. The atoms are otherwise free. A barrier is its top over the starting state. That top wasn't tested for a second unstable direction, so a lower way may lie beside it. The polarisation is half the charge that a reversal moves along c, by Berry phases. Those phases, and the images' and the reversed state's energies, are at (¼, ¼, ¼). The steepest slope is the field along c at which the band's own path would run downhill throughout. Nothing is relaxed in a field, so it only estimates the intrinsic coercive field. Real films switch by nuclei and moving walls, at lower fields.", "known_errors": ["The checks against measurements give mean differences, for r²SCAN+rVV10 unless another method is named. Our marks were set beforehand. A value's is in brackets, and changes between compositions or stresses have to be within 50% of their size, with 80% going the right way.", "The polarisation by the tetragonal route, against spontaneous ones inferred from Y-doped HfO2 films: 12% off on 3 values (mark 20%). This met our marks.", "That polarisation, against √3 times the remanent one of (111) HfO2 films with Ce, Y or Zr: 2.1 times as large on 5 values (mark 20%); the changes are 46% off; 2 of 2 go the right way. This missed our marks. A remanent value counts only the part of a film that is polar and switches.", "The steepest slope of a uniform reversal's energy against its polarisation, on the route where it's least, against the coercive fields along c of (111) HfO2 films with Ce, Y or Zr: 7.7 times as large on 5 values (mark 50%). This missed our marks. Films switch by nuclei and moving walls.", "Barriers have no measured values. Other dopants weren't checked, nor the effects of vacancies or strain.", "VASP's r²SCAN+rVV10 differs by 4% on 22 barriers (of 74 meV per formula unit on average).", "In undoped crystals, on 24 barriers (of 106 meV per formula unit on average), the differences from the RPA are 5% for r²SCAN+rVV10, 7% for r²SCAN, 5% for PBEsol, 9% for LDA and 12% for HSE06.", "The free path is searched twice, the second time harder, and the lower sound one is kept. ", "Our DFT code warns that the Berry phases' mesh is coarse, but 2×2×4 k-points changed 15 polarisations by 0.3% at most.", "Another quasi-random arrangement of the dopants changed 48 uniform barriers by 11% on average, and 37 meV per formula unit at most."], "doubts": ["Some of these results are doubtful; see the notes after them."], "starting_state": {"r²SCAN+rVV10": {"a_b_c_A": [5.265, 5.153, 5.163], "volume_per_cation_site_A3": 35.02, "by_element": {"Sm": {"coordination": 6.7, "bond_A": 2.339, "bader_charge_e": 2.2}, "Hf": {"coordination": 6.5, "bond_A": 2.124, "bader_charge_e": 2.72}, "Zr": {"coordination": 6.3, "bond_A": 2.136, "bader_charge_e": 2.67}, "O": {"coordination": 3.3, "bond_A": 2.152, "bader_charge_e": -1.36}}, "mean_anion_shifts_from_fluorite_A": {"tetragonal_along_a": 0.297, "polar_along_c": 0.229, "antipolar_along_c": 0.217}}, "gap_eV": {"r²SCAN+rVV10": 4.22, "HSE06": 5.29}}, "uniform_reversal": {"by the tetragonal structure": {"motion": "The threefold oxygens go back through their fluorite sites, and the same layers end polar.", "no_band_to_a_reversed_state": "In r²SCAN+rVV10 the reversed state relaxed to a structure nearer to the tetragonal phase. It ended 0.40 Å rms from the pure tetragonal phase, with 7 atoms over 0.7 Å from its sites, and 28% of the way to the antipolar phase.", "r²SCAN+rVV10": {"tetragonal_minimum": "a distorted one, in which only 49% of the Hf and Zr that could have eight bonds keep them", "anions'_mean_travel_against_the_cations_A": 0.174, "effective_charge_of_an_anion_over_that_travel_e": -1.99, "images": {"charge_switched_uC_per_cm2": [0.0, 4.2, 8.6, 14.7, 21.0, 26.4, 30.2], "energy_meV_per_formula_unit": [0.0, 2.4, 4.1, 1.8, -6.2, -16.2, -20.3], "largest_force_left_eV_per_A": 0.04}}, "top": {"r²SCAN+rVV10": {"a_b_c_A": [5.246, 5.153, 5.169], "volume_per_cation_site_A3": 34.93, "by_element": {"Sm": {"coordination": 6.9, "bond_A": 2.348, "bader_charge_e": 2.2}, "Hf": {"coordination": 6.4, "bond_A": 2.125, "bader_charge_e": 2.72}, "Zr": {"coordination": 6.3, "bond_A": 2.137, "bader_charge_e": 2.68}, "O": {"coordination": 3.3, "bond_A": 2.154, "bader_charge_e": -1.37}}, "mean_anion_shifts_from_fluorite_A": {"tetragonal_along_a": 0.258, "polar_along_c": 0.173, "antipolar_along_c": 0.154}}, "gap_eV": {"r²SCAN+rVV10": 4.17, "HSE06": 5.24}}}, "with the layers changing roles": {"motion": "The spacer layers turn polar as the polar ones turn into spacers. Halfway is the Pbcn structure, or the tetragonal one where the antipolar shift vanishes.", "no_band_to_a_reversed_state": "In r²SCAN+rVV10 the reversed state relaxed to a structure nearer to the tetragonal phase. It ended 0.46 Å rms from the pure tetragonal phase, with 10 atoms over 0.7 Å from its sites, and 31% of the way to the antipolar phase."}, "across the cation planes": {"motion": "The threefold oxygens go on through a plane of cations, by the Pbcm structure. That moves charge the opposite way to the other two routes.", "no_band_to_a_reversed_state": "In r²SCAN+rVV10 the reversed state relaxed to a structure nearer to the cubic phase. It ended 0.32 Å rms from the pure cubic phase, with 3 atoms over 0.7 Å from its sites, and 18% of the way to the polar phase."}}, "notes_on_the_results": {"doubts": ["The cell that is listed as the polar phase is strongly distorted, and lies 33% of the way to the antipolar phase. The other energies count from it.", "Of two searches for the stress-free polar phase, before any neutral vacancy was added, the less distorted cell was kept, which lay 33% of the way to another phase or variant. The other, at 38%, was 26 meV per formula unit lower in r²SCAN+rVV10.", "In LDA, the polar phase distorted past our own limits for counting it as that phase, or changed its variant. It ended 0.33 Å rms from the pure polar phase, with 5 atoms over 0.7 Å from its sites, and 35% of the way to the antipolar phase."]}, "run_times": ["tighter r²SCAN+rVV10 relaxations of the phases in our DFT code, 11 runs (93 atoms): 91 to 191 s each on 8 vCPUs (Intel Xeon).", "one route's r²SCAN+rVV10 relaxations and elastic bands in our DFT code, with starts and steps from PET-MAD, 3 runs (93 atoms): 896 to 1,850 s each on 8 vCPUs (AMD EPYC).", "r²SCAN+rVV10 single points in our DFT code, with a search for lower electronic states and Bader charges (93 atoms): 467 s on 16 vCPUs (AMD EPYC).", "the phases, bands and saddle relaxed again in r²SCAN, in our DFT code, with steps from PET-MAD (93 atoms): 492 s on 8 vCPUs (AMD EPYC).", "tighter r²SCAN relaxations of the phases in our DFT code (93 atoms): 397 s on 8 vCPUs (AMD EPYC).", "r²SCAN single points in our DFT code, with a search for lower electronic states (93 atoms): 236 s on 16 vCPUs (AMD EPYC).", "the phases, bands and saddle relaxed again in PBEsol, in our DFT code, with steps from PET-MAD (93 atoms): 325 s on 8 vCPUs (AMD EPYC).", "tighter PBEsol relaxations of the phases in our DFT code (93 atoms): 254 s on 8 vCPUs (AMD EPYC).", "PBEsol single points in our DFT code, with a search for lower electronic states (93 atoms): 127 s on 16 vCPUs (AMD EPYC).", "the phases, bands and saddle relaxed again in LDA, in our DFT code, with steps from PET-MAD (93 atoms): 214 s on 8 vCPUs (AMD EPYC).", "tighter LDA relaxations of the phases in our DFT code (93 atoms): 195 s on 8 vCPUs (AMD EPYC).", "LDA single points in our DFT code, with a search for lower electronic states (93 atoms): 70 s on 16 vCPUs (AMD EPYC).", "HSE06 single points in our DFT code, with a search for lower electronic states (93 atoms): 52 s on one H200.", "r²SCAN+rVV10 single points in our DFT code, with a search for lower electronic states and Berry phases (93 atoms): 252 s on 16 vCPUs (AMD EPYC).", "r²SCAN+rVV10 single points in our DFT code, with a search for lower electronic states (93 atoms): 139 s on 16 vCPUs (AMD EPYC)."]}